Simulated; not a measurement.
{"material": "amorphous Sb₃₇Te₅₅Se₈", "nominal_atomic_percent": {"Sb": 37.0, "Se": 8.0, "Te": 55.0}, "how_its_cells_were_made": "A learned potential (a NEP) cooled 6 melts of about 100 atoms (starting temperature 1200 K) at 0.7 to 6.3 K/ps, under 0.3 GPa, and another, PET-MAD, annealed them. VASP, in r²SCAN+rVV10 without spin, then relaxed each glass's atoms and volume at 0 K. The melts were cooled under a load, which was chosen to bring six trial glasses near their measured densities. So fast a quench leaves more disorder than a real glass has, and the composition may really crystallise or unmix.", "remarks": ["Some of these results are doubtful; see the notes after them."], "cell": "Number 3 of 5. One cell's values scatter about the glass's.", "atoms_in_the_cell": {"Sb": 38, "Se": 8, "Te": 56}, "structure": {"method": "A learned potential's quench, last relaxed in r²SCAN+rVV10 by our DFT code.", "cubic_cell_side_angstrom": 15.218, "positions_angstrom": {"Sb": [[7.52, 8.17, 6.65], [10.44, 5.34, 6.38], [6.47, 1.01, 10.44], [11.42, 9.62, 4.43], [3.52, 14.92, 9.15], [1.14, 13.18, 12.57], [5.27, 11.22, 1.63], [12.55, 14.67, 13.61], [6.7, 4.26, 13.35], [5.16, 7.07, 3.49], [4.57, 11.23, 7.44], [0.72, 1.95, 12.26], [9.35, 7.63, 12.99], [7.57, 4.21, 4.58], [13.07, 4.11, 9.58], [12.05, 8.34, 9.44], [1.65, 3.55, 9.3], [11.01, 3.25, 13.5], [5.53, 8.69, 13.05], [0.88, 4.81, 1.6], [9.83, 14.75, 12.57], [13.55, 6.29, 13.49], [7.69, 11.9, 5.14], [10.61, 13.4, 2.59], [0.39, 10.8, 8.95], [4.85, 3.06, 1.84], [11.26, 5.48, 2.33], [14.96, 15.03, 4.09], [8.1, 11.64, 9.3], [13.3, 10.43, 12.91], [14.4, 11.58, 1.82], [12.01, 2.23, 4.85], [1.11, 3.52, 5.65], [6.78, 15.09, 2.78], [5.72, 14.86, 14.36], [1.39, 10.73, 4.52], [3.6, 7.04, 9.31], [2.36, 6.25, 13.32]], "Se": [[4.5, 6.89, 14.65], [6.71, 5.35, 2.24], [12.94, 0.88, 2.81], [5.62, 6.19, 5.89], [3.05, 2.76, 7.25], [5.77, 2.31, 4.27], [0.74, 13.67, 2.05], [5.93, 9.82, 5.16]], "Te": [[0.6, 7.32, 0.19], [1.64, 1.86, 3.42], [5.06, 13.02, 3.89], [9.79, 3.07, 2.88], [13.88, 12.76, 11.25], [12.2, 12.18, 0.04], [9.61, 10.43, 6.93], [3.89, 4.6, 10.81], [2.62, 13.89, 6.63], [4.06, 12.18, 14.51], [4.35, 1.41, 12.25], [10.62, 0.88, 0.04], [6.18, 9.37, 9.05], [14.43, 8.37, 10.98], [0.85, 0.06, 10.08], [13.28, 8.36, 2.48], [9.45, 10.75, 2.68], [14.31, 1.86, 6.85], [12.92, 6.39, 7.44], [9.51, 7.2, 4.3], [6.83, 6.68, 11.44], [9.06, 12.01, 13.23], [13.02, 10.54, 7.88], [11.72, 0.24, 8.22], [2.07, 9.3, 7.01], [11.77, 8.1, 14.72], [7.95, 1.96, 6.91], [0.65, 10.83, 14.26], [7.74, 13.19, 0.79], [1.07, 6.12, 8.31], [11.44, 5.56, 11.41], [0.65, 0.12, 14.38], [6.57, 13.4, 7.46], [8.8, 6.02, 8.48], [10.18, 10.27, 11.28], [6.46, 12.3, 11.72], [2.48, 3.65, 14.81], [2.74, 5.54, 3.67], [9.08, 14.72, 4.66], [13.04, 4.06, 0.16], [10.66, 2.84, 8.54], [3.79, 12.26, 10.18], [7.78, 8.97, 14.91], [2.85, 9.7, 2.39], [3.98, 0.26, 1.27], [9.06, 5.22, 14.71], [0.06, 13.07, 7.21], [13.12, 1.8, 11.62], [6.3, 3.25, 8.66], [13.24, 4.72, 4.21], [14.94, 8.44, 4.74], [12.75, 12.39, 4.27], [8.41, 2.79, 11.61], [2.74, 8.69, 11.41], [7.12, 2.13, 0.3], [9.64, 14.31, 9.65]]}}, "density": {"method": "The volume that VASP's r²SCAN+rVV10 gave after the learned potential's quench.", "known_error": "It was about 4% under the measured density in 32 chalcogenide glasses and films.", "g_per_cm3": 5.84}, "thermal_conductivity": {"method": "Calculated by the harmonic theory of Allen and Feldman, in r²SCAN+rVV10 without spin, by our plane-wave PAW DFT code. That relaxed the cell's atoms again at its volume, to 0.003 eV/Å, and found its force constants by perturbation theory, at 300 eV and Γ. They were interpolated to 4×4×4 wavevectors. The long-ranged forces of the Born charges are left out in this cell, where the filled and empty levels at that k-point, which may be a defect's, lie within 0.5 eV, and the levels there are smeared by 0.05 eV. A mode's diffusivity sums its couplings to the others by the heat flux, and we gave that sum's delta function a Gaussian's standard deviation of 0.27 meV, which is four spacings of the lower half of the modes. The modes have Bose–Einstein statistics, and the structure is frozen at every temperature. Anharmonicity, the long free paths of sound waves, any electrons' heat and a film's interfaces are left out.", "known_error": "It usually reads low, and it failed its check on changes. For about 35 chalcogenide glasses and films at room temperature, it gave a median of about 0.75 of the measured value, and 0.6 to 1.15 for eight in ten. Most bulk selenides read about 0.7, as did Ge₂Sb₂Te₅, the best-measured film, while one laboratory's films and two Te-rich glasses mostly read high. It followed the changes among bulk Ge–Ga–Se glasses, but among like tellurides it did worse than assuming none. Other temperatures are unchecked, and many such glasses soften or crystallise below 600 K.", "at_300_k_w_per_m_k": 0.169, "along_x_y_and_z_at_300_k_w_per_m_k": [0.166, 0.176, 0.164], "by_temperature_w_per_m_k": {"100 K": 0.158, "150 K": 0.164, "200 K": 0.167, "250 K": 0.168, "300 K": 0.169, "400 K": 0.169, "500 K": 0.17, "600 K": 0.17}}, "notes_on_the_results": {"remarks": ["3 of the 6 melts showed Bragg peaks at first, and ended amorphous only when cooled again, faster.", "1 of the 6 melts ended with crystallites or stacked layers, and is left out."]}, "run_times": ["r²SCAN+rVV10 relaxation, perturbation theory and Allen–Feldman sums in our DFT code (102 atoms): 3,165 s on 16 vCPUs (AMD EPYC)."]}